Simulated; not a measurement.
{"material": "amorphous Zr₆₇B₂₂Nb₁₁", "nominal_atomic_percent": {"B": 22.0, "Nb": 11.0, "Zr": 67.0}, "how_its_cells_were_made": "The learned potential PET-MAD-S 1.6 cooled 6 melts of about 100 atoms (starting temperature 3900 to 4400 K) at 110 to 120 K/ps, with its pressure corrected to DFT's, to 45% of their starting temperature, and then to 300 K in a few ps. VASP, in r²SCAN at one k-point, without spin, then relaxed each glass's atoms and volume at 0 K. So fast a quench leaves more disorder than a real glass has, and the composition may really crystallise or unmix.", "cell": "Number 1 of 6. One cell's values scatter about the glass's.", "atoms_in_the_cell": {"B": 21, "Nb": 11, "Zr": 65}, "structure": {"method": "A learned potential's quench, relaxed in r²SCAN by VASP.", "cubic_cell_side_angstrom": 12.245, "positions_angstrom": {"B": [[9.91, 1.25, 10.81], [7.73, 9.44, 8.6], [8.32, 3.81, 5.22], [8.5, 9.42, 5.18], [3.34, 10.2, 11.44], [2.27, 2.12, 9.73], [8.0, 1.06, 1.21], [10.73, 0.82, 3.49], [8.49, 0.98, 11.81], [6.38, 2.85, 7.99], [6.78, 10.68, 7.93], [4.67, 2.24, 1.13], [7.26, 4.01, 3.81], [1.65, 0.51, 4.25], [3.92, 0.65, 0.87], [10.45, 5.11, 7.26], [2.39, 6.71, 8.96], [9.49, 5.3, 5.72], [3.99, 3.77, 5.77], [3.82, 8.63, 11.81], [12.21, 4.3, 10.05]], "Nb": [[2.25, 4.41, 9.87], [2.7, 1.67, 2.58], [3.07, 11.26, 2.95], [10.31, 3.28, 9.15], [8.15, 4.45, 7.56], [10.67, 0.73, 8.56], [6.12, 2.87, 5.72], [2.41, 5.18, 7.09], [11.8, 8.12, 11.3], [7.09, 5.26, 11.27], [1.71, 10.87, 5.61]], "Zr": [[6.03, 0.78, 11.77], [7.06, 5.94, 5.33], [8.33, 1.48, 6.87], [2.11, 9.15, 9.81], [9.74, 5.76, 9.93], [6.94, 3.24, 1.19], [1.5, 8.23, 3.88], [10.43, 0.54, 1.06], [4.8, 3.64, 3.32], [4.87, 3.13, 10.32], [12.02, 4.66, 0.17], [10.61, 3.11, 5.66], [9.21, 11.16, 3.65], [10.49, 9.53, 1.19], [1.27, 0.1, 8.38], [12.06, 2.6, 2.74], [5.21, 4.94, 7.73], [2.48, 2.7, 0.05], [4.15, 9.33, 4.75], [9.51, 3.32, 0.05], [9.15, 10.77, 7.04], [7.8, 2.53, 9.91], [1.62, 8.13, 6.82], [8.55, 1.9, 3.57], [3.48, 2.38, 7.69], [11.41, 11.09, 10.84], [3.99, 10.72, 7.5], [6.75, 6.0, 2.36], [4.23, 7.68, 7.57], [1.75, 2.92, 5.11], [1.62, 11.94, 0.35], [9.47, 7.48, 7.13], [6.62, 8.75, 6.51], [11.7, 0.4, 5.64], [0.12, 11.29, 2.99], [11.87, 6.95, 2.01], [3.45, 0.08, 10.42], [12.02, 5.83, 5.41], [6.59, 11.51, 5.43], [5.83, 0.6, 2.61], [0.44, 3.23, 7.87], [3.92, 0.78, 5.24], [7.88, 10.86, 0.68], [9.2, 6.69, 0.66], [6.76, 9.11, 3.12], [1.8, 4.97, 2.69], [3.96, 7.51, 1.95], [0.07, 1.92, 10.85], [8.32, 11.65, 9.86], [6.46, 7.99, 0.13], [11.67, 9.63, 8.33], [9.61, 4.71, 3.18], [0.02, 6.35, 8.76], [11.31, 9.36, 5.36], [7.1, 7.03, 9.0], [9.38, 7.6, 3.92], [5.56, 9.82, 10.03], [5.8, 0.56, 8.33], [4.4, 6.69, 10.37], [9.18, 8.77, 10.39], [1.96, 6.63, 11.82], [3.85, 6.16, 4.88], [1.67, 9.24, 0.85], [4.43, 4.84, 0.58], [4.84, 10.51, 0.9]]}}, "density": {"method": "The volume that VASP's r²SCAN gave after the learned potential's quench.", "known_error": "Against 31 measured amorphous metals it was 3% high on average, and its root-mean-square error in a change was 9%.", "g_per_cm3": 6.49}, "resistivity": {"method": "Calculated by the Kubo–Greenwood formula, in r²SCAN without spin, by our plane-wave PAW DFT code, at 500 eV on a shifted 3×3×3 mesh. The formula's delta function is broadened to a half-width of 0.1 eV at 1/e of its height. The conductivity is averaged over the axes. The structure is VASP's relaxed one, with no thermal motion, so the temperature enters only by the Fermi function. Spin–orbit coupling, localisation beyond the cell, and a real sample's impurities, voids and surfaces are left out.", "known_error": "It narrowly missed our bar on 93 measured amorphous metals with under 40% of Mn, Fe and Co. It was about 10% low on average, and the root-mean-square error of the logarithm was 26% (32% among films), against 53% for one constant. By a split made afterwards, the 71 that are based on transition metals give 21% against 28%, with 83% of clearly different pairs in the right order, where our bar is 85%. All ten that measure over 300 µΩ cm came out at 0.4 to 0.7 of that. Only one of the 93 held nitrogen, and none was a boride or phosphide of an early transition metal.", "cautions": ["Some of these results are doubtful; see the notes after them."], "at_300_k_microohm_cm": 166.0, "at_other_broadenings_microohm_cm": {"0.05 eV": 162.0, "0.2 eV": 164.0, "0.4 eV": 156.0}, "notes_on_the_results": {"cautions": ["In this cell, the program found no broadening at which the conductivity is level at 300 K.", "Among the checked alloys that were calculated at 100 to 200 µΩ cm, one constant did as well as this method (22%), so a small difference from another such alloy may not be real."]}}, "density_of_states": {"method": "Our sums over the same levels, in r²SCAN without spin, by our plane-wave PAW DFT code, each broadened by exp(−x²/s²) with s = 0.15 eV, and counting both spins.", "known_error": "It wasn't checked against measurements. A measured Sommerfeld coefficient is larger than the bare one, by the electrons' coupling to vibrations and spins.", "at_the_fermi_level_per_ev_and_atom": 0.88}, "run_times": ["r²SCAN ground state and Kubo–Greenwood sums in our DFT code (97 atoms): 259 s on 16 vCPUs (AMD EPYC)."]}